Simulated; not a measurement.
{"molecule": "Cu(acac)(NCMe)", "what": "How (acetonitrile)(acetylacetonato)copper ionises, takes up an electron and breaks into ions, in the gas", "formula": "C7H10CuNO2", "ligands": {"acac": "acetylacetonato", "NCMe": "acetonitrile"}, "about": "Each species is calculated as one molecule in vacuum, in its lowest form found. Molecules are chosen to fill series, and some have never been made.", "series": ["The ions of Cu(NCMe)X, in the gas", "The ions of Cu(acac)L (L neutral), in the gas", "Ions by the loss of X from Cu(NCMe)X, in the gas", "Ions by the loss of acac from Cu(acac)L (L neutral), in the gas", "Ions by the loss of NCMe from Cu(NCMe)X, in the gas", "Ions by the loss of L from Cu(acac)L (L neutral), in the gas"], "method": {"program": "PySCF 2.15.1, with density fitting. Our own code converges most of its orbitals, by direct minimisation, moves the atoms, and does some of its sums in a faster order.", "structures": "Relaxed in ωB97X-D3(BJ) and def2-TZVP (def2-SVP on C and H past 12 atoms), with core potentials beyond Kr, and with diffuse s and p functions for an anion. Differences of its forces gave the harmonic vibrations. Hirshfeld's charges and spins rest on spherical, spin-restricted Hartree–Fock atoms in their ground configurations, with fractional fillings.", "search": "A neutral's shapes, conformers and spins were searched with the learned potential OrbMol-v2, and then with DFT. Each ion was relaxed in its likely spins, first in def2-SVP, from the neutral's structure, from forms that the potential proposed and, with up to 8 atoms, from stretched and bent ones. It's the lowest form that any start reached, even if its bonds changed. Other isomers weren't searched for, and may lie lower. Anions were also given a start with an acetonitrile bound side-on. For Cu(acac)(NCMe)⁻, a low form with other bonds that the search had passed over was then tried in ωB97M-V. DFT then also relaxed Cu(acac)(NCMe)⁻ and Cu(NCMe)⁻ from the potential's forms with an acetonitrile split into CH3 and CN on the metal. No neutral had such a start, so an affinity to one of those forms includes the energy of its change of bonds. Whatever its spin, such a further form is given only if, with the shared terms, it's over 0.05 eV below the first in ωB97M-V, and below it in another functional too.", "energies": "Differences of single points on those structures, with all electrons and scalar relativity (X2C), in x2c-TZVPPall with diffuse s, p and d functions (on H, x2c-TZVPall with a diffuse s). Each electronic state is the lowest found in ωB97X-D3(BJ), and the other methods start from it. Open shells are unrestricted, and so is a singlet where that was found to lower it. The main method is ωB97M-V, whose VV10 term is added after convergence, and B2GP-PLYP is a double hybrid. Each species has the spin that is lowest in ωB97M-V, unless all three other functionals put another lower. PBE0, and r²SCAN more so, tend to spread a hole or an extra electron too widely, which makes such ions too stable. An anion counts only if it holds its electron, in ωB97M-V and at its own structure, since the energy of one that doesn't depends on the basis.", "shared_terms": "Every method's value includes the same spin–orbit shift, from two-component X2C with Boettger's screening, in a split-valence basis, with 30% exact and 70% non-collinear Slater exchange, whose spin part is scaled where a transition metal's spin would otherwise change. In tests that scaling itself lowered a state by up to 0.14 eV (2% of an ionisation energy), and which states had it isn't recorded. The shift can also miss much of a degenerate level's lowering, which matters most in small radicals of heavy metals. Adiabatic values and thresholds are for 0 K, with the same unscaled zero-point energies. Vertical ones have none. An affinity is positive where the anion lies below the neutral.", "neutrals_whose_search_was_refined_in_PBE0-D3(BJ)_in_dft": ["Cu(acac)(NCMe)", "acac", "Cu(acac)", "MeCN"]}, "checks_against_measurements": ["On 24 measured vertical ionisation energies of transition metals' compounds (d⁰ and d¹⁰ halides and oxides, metallocenes and two carbonyls), ωB97M-V is off by a mean of 0.22 eV (2.3%), which passes the limit of 5% that was set beforehand, as do its trends. It had no case like this one, so this counts as unchecked.", "On 23 measured adiabatic ionisation energies of transition metals' compounds (small oxides, carbonyls, Cp compounds and three monofluorides), ωB97M-V is off by a mean of 0.22 eV (2.9%), which passes the limit of 5% that was set beforehand, as do its trends. It had no case like this one, so this counts as unchecked.", "On 36 measured adiabatic electron affinities of transition metals' compounds (mostly oxides and carbonyls, with only two halides), ωB97M-V is off by a mean of 0.20 eV (9.8%), which passes the limit of 12% that was set beforehand, as do its trends. It had no case like this one, so this counts as unchecked.", "On 14 measured vertical detachment energies (two thirds of them of metal halides' closed-shell anions), ωB97M-V is off by a mean of 0.13 eV (2.7%), but that is too few to judge. It gave no value for 1 more. Its mean signed error is -2.0%, and its largest is 0.22 eV. Its differences between related molecules are 17% off, and 5 of the 5 that are clearly not zero have the right sign. The other methods' mean errors are PBE0-D3(BJ) 11.1% on 14, r²SCAN-D4 15.0% on 14, B2GP-PLYP-D3(BJ) 5.4% on 14, CCSD(T) 1.2% on 14.", "On 16 measured thresholds of dissociative ionisation (of halomethanes, three hydrides and three carbonyls), ωB97M-V is off by a mean of 0.25 eV (2.1%), which passes the limit of 3% that was set beforehand, as do its trends. It had no case like this one, so this counts as unchecked.", "Vertical affinities and the other thresholds have no check of their own."], "check_of_the_search": "120 of these molecules, of up to 25 atoms, were drawn at random and calculated again from other starts, with twice the search. Of 63 main-group ones, 59 kept their ionisation energies and adiabatic affinity within 0.05 eV (about 0.5% of an ionisation energy), and in 1 a value changed by over 0.2 eV or only one search found the ion. Of 57 with a transition metal, 54 kept their ionisation energies and adiabatic affinity within 0.05 eV (about 0.5% of an ionisation energy), and in none a value changed by over 0.2 eV or only one search found the ion.", "check_in_a_second_code": "Psi4 1.11 repeated ωB97M-V's single points for 56 small molecules drawn at random, from its own first guess and with no search for the electronic state. Of 99 adiabatic ionisation energies and affinities, 88 agree within 0.02 eV (about 0.2% of an ionisation energy, or 1% of an affinity), and 9 differ by over 0.1 eV. In 8 of those Psi4's total energies are the higher, as they would be if it stopped in a higher state. The median difference is 0.3 meV. ", "doubts": ["Some of these results are doubtful; see the notes after them."], "ionisation": {"vertical_ionisation_energy": {"eV": {"ωB97M-V": 6.95, "PBE0-D3(BJ)": 6.75, "r²SCAN-D4": 6.61, "B2GP-PLYP-D3(BJ)": 7.8}, "agreement": "They agree on its sign, and span 1.19 eV (17% of ωB97M-V's).", "of_which_eV": {"spin–orbit": -0.01}}, "adiabatic_ionisation_energy": {"eV": {"ωB97M-V": 6.52, "PBE0-D3(BJ)": 6.37, "r²SCAN-D4": 6.31, "B2GP-PLYP-D3(BJ)": 7.24}, "agreement": "They agree on its sign, and span 0.93 eV (14% of ωB97M-V's).", "of_which_eV": {"zero-point": 0.03, "spin–orbit": 0.0}}, "the_ion's_relaxation_from_the_neutral's_structure_in_ωB97M-V_eV": -0.47, "the_orbital_that_is_emptied_in_ωB97M-V": {"percent_on": {"Cu 3d": 56, "O 2p": 32, "C 2p": 8}, "rms_radius_Å": 1.7, "without_that_electron_it_is_a": "doublet"}}, "attachment": {"adiabatic_electron_affinity": {"the_ion_is": "rearranged", "eV": {"ωB97M-V": 0.82, "PBE0-D3(BJ)": 0.68, "r²SCAN-D4": 0.85, "B2GP-PLYP-D3(BJ)": -0.02}, "agreement": "They leave its sign open, as one is within 0.05 eV of zero, and span 0.87 eV (106% of ωB97M-V's).", "of_which_eV": {"zero-point": 0.16, "spin–orbit": 0.0}}, "anion's_vertical_detachment_energy": {"the_ion_is": "rearranged", "eV": {"ωB97M-V": 3.55, "PBE0-D3(BJ)": 3.33, "r²SCAN-D4": 2.95, "B2GP-PLYP-D3(BJ)": 3.67}, "agreement": "They agree on its sign, and span 0.72 eV (20% of ωB97M-V's).", "of_which_eV": {"spin–orbit": 0.0}}, "the_extra_electron's_orbital_in_the_relaxed_anion_in_ωB97M-V": {"percent_on": {"C 2p": 55, "Cu 3d": 19, "C 2s": 12, "O 2p": 5}, "rms_radius_Å": 1.8, "note": "One of the two states is a broken-symmetry singlet, which can make this orbital too local.", "without_that_electron_it_is_a": "singlet"}, "notes": ["At the neutral's structure, Cu(acac)(NCMe)⁻ isn't bound in these calculations, so no vertical affinity is given.", "Cu(acac)(NCMe)⁻ has 1 stretched or broken Cu–N bond (3.14 Å), 1 stretched or broken C–C bond (3.05 Å) and 2 new Cu–C contacts at a bonding distance (1.98, 1.99 Å).", "A spectrum is unlikely to show the adiabatic value, since that form is so unlike the neutral, and a barrier may lie between them.", "In ωB97M-V a doublet form of Cu(acac)(NCMe)⁻ with no acetonitrile split lies 0.75 eV higher at 0 K, and gives an affinity of 0.07 eV.", "With its dipole of 6.5 D in ωB97M-V, the neutral probably does hold an electron at its own structure, in a diffuse orbital, by up to a few tenths of an eV."]}, "breaking": {"a_threshold_is": "The least energy that an electron has to bring, for two parts at rest in their lowest forms. An ion can appear later than that, since no barrier or rate of breaking is calculated, and attachment happens only at the molecule's resonances, which aren't calculated either. A negative threshold means that the step gives out energy. To break a bond into neutrals or an ion pair, an electron usually has to excite the molecule first, which can take several eV more than the energy given. Only the breaks that are listed were calculated, and another, such as one within a ligand or the loss of H2 or HX, may need less.", "breaks": [{"parts": [{"species": "Cu(NCMe)", "name": "(acetonitrile)copper", "spins": {"Cu(NCMe)": "doublet", "Cu(NCMe)⁺": "singlet", "Cu(NCMe)⁻": "singlet"}, "in_ωB97M-V_eV": {"adiabatic ionisation energy": 5.4, "adiabatic electron affinity, to Cu(NCMe)⁻ (rearranged)": 3.48}, "notes": ["Cu(NCMe)⁻ has 1 stretched or broken Cu–N bond (3.07 Å), 1 stretched or broken C–C bond (3.87 Å) and 2 new Cu–C contacts at a bonding distance (1.91, 1.96 Å).", "In ωB97M-V a singlet form of Cu(NCMe)⁻ with no acetonitrile split, in loosely held pieces, lies 2.30 eV higher at 0 K, and gives an affinity of 1.18 eV."]}, {"species": "acac", "name": "the neutral radical of the acetylacetonato ligand", "spins": {"acac": "doublet", "acac⁺": "singlet", "acac⁻": "singlet"}, "in_ωB97M-V_eV": {"adiabatic ionisation energy, to acac⁺ (rearranged)": 8.28, "adiabatic electron affinity": 2.71}, "notes": ["acac⁺ has 1 new O–C contact at a bonding distance (1.54 Å).", "In the search's def2-SVP, the lowest form with the neutral's bonds is a triplet 1.3 eV higher, which may not be a minimum."]}], "thresholds": [{"bond dissociation energy at 0 K": "Cu(acac)(NCMe) → Cu(NCMe) + acac", "eV": {"ωB97M-V": 4.14, "PBE0-D3(BJ)": 4.08, "r²SCAN-D4": 4.28, "B2GP-PLYP-D3(BJ)": 4.37}, "agreement": "They agree on its sign, and span 0.29 eV (7% of ωB97M-V's).", "of_which_eV": {"zero-point": -0.11, "spin–orbit": 0.0}}, {"dissociative ionisation": "e⁻ + Cu(acac)(NCMe) → Cu(NCMe)⁺ + acac + 2 e⁻", "eV": {"ωB97M-V": 9.54, "PBE0-D3(BJ)": 9.66, "r²SCAN-D4": 10.13, "B2GP-PLYP-D3(BJ)": 9.86}, "agreement": "They agree on its sign, and span 0.59 eV (6% of ωB97M-V's).", "of_which_eV": {"zero-point": -0.09, "spin–orbit": 0.0}, "dissociation_energy_of_Cu(acac)(NCMe)⁺_into_these_in_ωB97M-V_eV": 3.02}, {"dissociative ionisation": "e⁻ + Cu(acac)(NCMe) → Cu(NCMe) + acac⁺ (rearranged) + 2 e⁻", "eV": {"ωB97M-V": 12.42, "PBE0-D3(BJ)": 12.45, "r²SCAN-D4": 12.7, "B2GP-PLYP-D3(BJ)": 12.68}, "agreement": "They agree on its sign, and span 0.28 eV (2% of ωB97M-V's).", "of_which_eV": {"zero-point": -0.09, "spin–orbit": 0.0}, "dissociation_energy_of_Cu(acac)(NCMe)⁺_into_these_in_ωB97M-V_eV": 5.91}, {"dissociative attachment": "e⁻ + Cu(acac)(NCMe) → Cu(NCMe)⁻ (rearranged) + acac", "eV": {"ωB97M-V": 0.66, "PBE0-D3(BJ)": 0.86, "r²SCAN-D4": 0.85, "B2GP-PLYP-D3(BJ)": 0.86}, "agreement": "They agree on its sign, and span 0.20 eV (30% of ωB97M-V's).", "of_which_eV": {"zero-point": -0.24, "spin–orbit": 0.0}, "dissociation_energy_of_Cu(acac)(NCMe)⁻_into_these_in_ωB97M-V_eV": 1.48}, {"dissociative attachment": "e⁻ + Cu(acac)(NCMe) → Cu(NCMe) + acac⁻", "eV": {"ωB97M-V": 1.43, "PBE0-D3(BJ)": 1.39, "r²SCAN-D4": 1.57, "B2GP-PLYP-D3(BJ)": 1.56}, "agreement": "They agree on its sign, and span 0.18 eV (13% of ωB97M-V's).", "of_which_eV": {"zero-point": -0.1, "spin–orbit": 0.0}, "dissociation_energy_of_Cu(acac)(NCMe)⁻_into_these_in_ωB97M-V_eV": 2.25}, {"ion pair": "e⁻ + Cu(acac)(NCMe) → Cu(NCMe)⁺ + acac⁻ + e⁻", "eV": {"ωB97M-V": 6.83, "PBE0-D3(BJ)": 6.97, "r²SCAN-D4": 7.43, "B2GP-PLYP-D3(BJ)": 7.05}, "agreement": "They agree on its sign, and span 0.60 eV (9% of ωB97M-V's).", "of_which_eV": {"zero-point": -0.08, "spin–orbit": 0.0}}]}, {"parts": [{"species": "Cu(acac)", "name": "(acetylacetonato)copper", "spins": {"Cu(acac)": "singlet", "Cu(acac)⁺": "doublet", "Cu(acac)⁻": "doublet"}, "in_ωB97M-V_eV": {"adiabatic ionisation energy": 7.74, "adiabatic electron affinity": 0.3}}, {"species": "MeCN", "name": "acetonitrile", "spins": {"MeCN": "singlet", "MeCN⁺": "doublet"}, "in_ωB97M-V_eV": {"adiabatic ionisation energy": 11.86}, "notes": ["No form of MeCN⁻ was found that holds its electron and lies less than 1 eV above MeCN, in ωB97X-D3(BJ) and without zero-point energy."]}], "thresholds": [{"bond dissociation energy at 0 K": "Cu(acac)(NCMe) → Cu(acac) + MeCN", "eV": {"ωB97M-V": 1.1, "PBE0-D3(BJ)": 1.23, "r²SCAN-D4": 1.48, "B2GP-PLYP-D3(BJ)": 1.25}, "agreement": "They agree on its sign, and span 0.38 eV (35% of ωB97M-V's).", "of_which_eV": {"zero-point": -0.04, "spin–orbit": 0.0}}, {"dissociative ionisation": "e⁻ + Cu(acac)(NCMe) → Cu(acac)⁺ + MeCN + 2 e⁻", "eV": {"ωB97M-V": 8.83, "PBE0-D3(BJ)": 8.71, "r²SCAN-D4": 8.73, "B2GP-PLYP-D3(BJ)": 9.66}, "agreement": "They agree on its sign, and span 0.95 eV (11% of ωB97M-V's).", "of_which_eV": {"zero-point": -0.03, "spin–orbit": 0.0}, "dissociation_energy_of_Cu(acac)(NCMe)⁺_into_these_in_ωB97M-V_eV": 2.31}, {"dissociative ionisation": "e⁻ + Cu(acac)(NCMe) → Cu(acac) + MeCN⁺ + 2 e⁻", "eV": {"ωB97M-V": 12.96, "PBE0-D3(BJ)": 13.02, "r²SCAN-D4": 13.15, "B2GP-PLYP-D3(BJ)": 13.31}, "agreement": "They agree on its sign, and span 0.35 eV (3% of ωB97M-V's).", "of_which_eV": {"zero-point": -0.18, "spin–orbit": 0.0}, "dissociation_energy_of_Cu(acac)(NCMe)⁺_into_these_in_ωB97M-V_eV": 6.44}, {"dissociative attachment": "e⁻ + Cu(acac)(NCMe) → Cu(acac)⁻ + MeCN", "eV": {"ωB97M-V": 0.8, "PBE0-D3(BJ)": 0.82, "r²SCAN-D4": 0.96, "B2GP-PLYP-D3(BJ)": 0.98}, "agreement": "They agree on its sign, and span 0.18 eV (22% of ωB97M-V's).", "of_which_eV": {"zero-point": -0.09, "spin–orbit": 0.0}, "dissociation_energy_of_Cu(acac)(NCMe)⁻_into_these_in_ωB97M-V_eV": 1.62}, {"ion pair": "e⁻ + Cu(acac)(NCMe) → Cu(acac)⁻ + MeCN⁺ + e⁻", "eV": {"ωB97M-V": 12.66, "PBE0-D3(BJ)": 12.61, "r²SCAN-D4": 12.64, "B2GP-PLYP-D3(BJ)": 13.05}, "agreement": "They agree on its sign, and span 0.44 eV (3% of ωB97M-V's).", "of_which_eV": {"zero-point": -0.23, "spin–orbit": 0.0}}]}], "notes": ["In ωB97M-V the lowest dissociative ionisation here is e⁻ + Cu(acac)(NCMe) → Cu(acac)⁺ + MeCN + 2 e⁻, at 8.83 eV. It's the lowest in the other methods too.", "In ωB97M-V the lowest dissociative attachment here is e⁻ + Cu(acac)(NCMe) → Cu(NCMe)⁻ (rearranged) + acac, at 0.66 eV. Another is lower in PBE0-D3(BJ).", "Of the thresholds given, the lowest whose ion keeps its own bonds is e⁻ + Cu(acac)(NCMe) → Cu(acac)⁻ + MeCN, at 0.80 eV."]}, "structures": [{"species": "Cu(acac)(NCMe)", "spin": "singlet", "in_ωB97X-D3(BJ)": {"parts": [{"part": "Cu", "count": 1, "Hirshfeld_charge_e": 0.36}, {"part": "acac", "count": 1, "distances_Å": {"Cu–O": [1.974, 1.993]}, "Hirshfeld_charge_e": -0.49}, {"part": "NCMe", "count": 1, "distances_Å": {"Cu–N": 1.877}, "Hirshfeld_charge_e": 0.12}], "angles_degrees": {"N–Cu–O": [130, 135], "O–Cu–O": [96]}, "zero_point_energy_eV": 4.359, "atoms_Å": "Cu 0.000 0.000 0.000; C 1.194 3.022 2.766; C 0.637 2.354 1.522; O 0.673 1.089 1.527; C 0.138 3.176 0.487; C -0.415 2.736 -0.734; C -0.899 3.780 -1.724; O -0.558 1.534 -1.109; H 0.634 2.664 3.643; H 2.242 2.709 2.900; H 1.144 4.118 2.723; H 0.185 4.254 0.647; H -0.759 4.808 -1.364; H -1.966 3.607 -1.933; H -0.357 3.648 -2.673; C -0.077 -4.458 -0.484; C -0.056 -3.005 -0.332; N -0.039 -1.864 -0.212; H -0.368 -4.927 0.466; H -0.798 -4.741 -1.265; H 0.923 -4.812 -0.771"}}, {"species": "Cu(acac)(NCMe)⁺", "spin": "doublet", "⟨S²⟩_in_ωB97M-V": 0.75, "spins_relaxed": ["doublet", "quartet"], "starts_relaxed": {"by the learned potential": 30, "by DFT": 3}, "in_ωB97X-D3(BJ)": {"parts": [{"part": "Cu", "count": 1, "Hirshfeld_charge_e": 0.73, "Hirshfeld_spin": 0.63}, {"part": "acac", "count": 1, "distances_Å": {"Cu–O": [1.805, 1.861]}, "Hirshfeld_charge_e": -0.02, "Hirshfeld_spin": 0.35}, {"part": "NCMe", "count": 1, "distances_Å": {"Cu–N": 1.929}, "Hirshfeld_charge_e": 0.28, "Hirshfeld_spin": 0.02}], "angles_degrees": {"N–Cu–O": [105, 156], "O–Cu–O": [99]}, "zero_point_energy_eV": 4.393, "atoms_Å": "Cu 0.000 0.000 0.000; C 0.482 3.959 -0.938; C 0.167 2.748 -0.112; O 0.305 1.623 -0.729; C -0.243 2.865 1.220; C -0.557 1.780 2.055; C -0.985 2.009 3.476; O -0.510 0.543 1.706; H 1.518 3.886 -1.301; H -0.175 3.970 -1.822; H 0.353 4.888 -0.371; H -0.324 3.867 1.639; H -1.028 3.076 3.727; H -0.278 1.499 4.148; H -1.974 1.551 3.630; C -0.256 -4.518 0.185; C -0.168 -3.067 0.102; N -0.099 -1.926 0.038; H -0.364 -4.813 1.239; H -1.129 -4.862 -0.388; H 0.660 -4.962 -0.232"}}, {"species": "Cu(acac)(NCMe)⁻", "spin": "doublet", "⟨S²⟩_in_ωB97M-V": 0.75, "starts_relaxed": {"by the learned potential": 26, "by DFT": 6}, "in_ωB97X-D3(BJ)": {"parts": [{"part": "Cu", "count": 1, "Hirshfeld_charge_e": 0.53, "Hirshfeld_spin": 0.57}, {"part": "acac", "count": 1, "distances_Å": {"Cu–O": [2.056, 2.1]}, "Hirshfeld_charge_e": -0.56, "Hirshfeld_spin": 0.06}, {"part": "NCMe", "count": 1, "distances_Å": {"Cu–N": 3.14}, "Hirshfeld_charge_e": -0.96, "Hirshfeld_spin": 0.37}], "angles_degrees": {"N–Cu–O": [101, 143], "O–Cu–O": [87]}, "zero_point_energy_eV": 4.2, "atoms_Å": "Cu 0.000 0.000 0.000; C 3.352 -2.766 0.466; C 2.143 -2.104 -0.181; O 1.631 -1.159 0.473; C 1.702 -2.592 -1.431; C 0.599 -2.063 -2.146; C 0.242 -2.691 -3.486; O -0.126 -1.107 -1.780; H 4.133 -2.004 0.621; H 3.061 -3.145 1.459; H 3.762 -3.591 -0.135; H 2.250 -3.425 -1.876; H 0.905 -3.525 -3.760; H 0.291 -1.914 -4.265; H -0.798 -3.049 -3.445; C -0.701 0.068 1.862; C -0.544 1.787 -0.650; N -0.870 2.850 -0.989; H -0.022 0.708 2.449; H -1.718 0.491 1.884; H -0.692 -0.957 2.273"}}], "notes_on_the_results": {"doubts": ["The double hybrid lies 0.85 eV outside the other functionals' range for the vertical ionisation energy (and over 0.6 eV for the adiabatic electron affinity, the adiabatic ionisation energy and 1 threshold). Either side may be wrong, as where one determinant describes a species badly.", "In the reference determinant of B2GP-PLYP-D3(BJ), Cu(acac)(NCMe) at the anion's structure is a mixture of spins (⟨S²⟩ is 0.78, against 0.00 for a pure singlet), which makes B2GP-PLYP-D3(BJ) less sure."]}, "run_times": ["ωB97X-D3(BJ) relaxations of a neutral species, with its vibrations, and its single points in four functionals and with spin–orbit coupling, and its ions at that structure, its Hartree–Fock orbitals and its dipole in small fields, in PySCF (21 atoms): 998 s on 16 vCPUs (AMD EPYC).", "search over the ions' shapes, conformers and spins, with the learned potential OrbMol-v2, 5 runs (6 to 21 atoms): 21 to 151 s each on 4 vCPUs (AMD EPYC, Intel Xeon).", "ωB97X-D3(BJ) relaxations of a cation, with its vibrations, and its single points in four functionals and with spin–orbit coupling, in PySCF (21 atoms): 1,801 s on 16 vCPUs (AMD EPYC).", "ωB97X-D3(BJ) relaxations of an anion, with its vibrations, and its single points in four functionals and with spin–orbit coupling, in PySCF (21 atoms): 1,779 s on 16 vCPUs (AMD EPYC).", "ωB97X-D3(BJ) relaxations of an anion, with its vibrations, and its single points in four functionals and with spin–orbit coupling, in PySCF, 4 runs (14 to 21 atoms): 517 to 1,925 s each on 8 vCPUs (AMD EPYC, Intel Xeon).", "search over shapes, conformers and spins, with the learned potential OrbMol-v2 (7 atoms): 21 s on 4 vCPUs (AMD EPYC).", "ωB97X-D3(BJ) relaxations of a neutral species, with its vibrations, and its single points in four functionals and with spin–orbit coupling, and its ions at that structure, its Hartree–Fock orbitals and its dipole in small fields, in PySCF, 2 runs (6 to 7 atoms): 127 to 839 s each on 4 vCPUs (AMD EPYC).", "ωB97X-D3(BJ) relaxations of a cation, with its vibrations, and its single points in four functionals and with spin–orbit coupling, in PySCF, 2 runs (6 to 7 atoms): 126 to 217 s each on 4 vCPUs (AMD EPYC).", "ωB97X-D3(BJ) relaxations of an anion, with its vibrations, and its single points in four functionals and with spin–orbit coupling, in PySCF, 2 runs (7 atoms): 169 to 732 s each on 4 vCPUs (AMD EPYC).", "ωB97X-D3(BJ) relaxations of a neutral species, with its vibrations, and its single points in four functionals and with spin–orbit coupling, and its ions at that structure, its Hartree–Fock orbitals and its dipole in small fields, in PySCF, 2 runs (14 to 15 atoms): 653 to 777 s each on 8 vCPUs (AMD EPYC, Intel Xeon).", "ωB97X-D3(BJ) relaxations of a cation, with its vibrations, and its single points in four functionals and with spin–orbit coupling, in PySCF, 2 runs (14 to 15 atoms): 431 to 1,081 s each on 8 vCPUs (AMD EPYC).", "ωB97X-D3(BJ) relaxations of an anion, in PySCF (6 atoms): 135 s on 4 vCPUs (AMD EPYC).", "a repeat of two charges' ωB97M-V single points, for the orbital between them, in PySCF (21 atoms): 297 s on 16 vCPUs (Intel Xeon)."]}